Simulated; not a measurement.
{"formula": "MoS2", "space_group": "P6_3/mmc", "property": "Seebeck coefficient against doping and temperature", "of": {"carriers": "electrons"}, "method": {"name": "Boltzmann equation at a constant relaxation time, on HSE06's bands with spin–orbit coupling, as our own script fitted them to its levels and r²SCAN's", "program": "The DFT code and BoltzTraP2 26.3.1", "known_error": "In our only tests with gaps over 1 eV in r²SCAN, on three oxides and TiCoSb, whose gaps reach 2.2 eV, it fell short of all 14 measured coefficients, typically by a third. Our checks add no k-points between the lines that a note describes, so a value can occasionally be off by several times what they show, above all where many bands cross near an edge, as in a supercell."}, "notes": ["Each mass is that of one parabolic band with as many electrons and the same conductivity or Seebeck coefficient.", "While one sign of carrier conducts, the coefficient depends on how the relaxation time changes with energy, and not on its length. The second set of values has scattering in proportion to the density of states, which in doped crystals missed measurements by more, nearly always falling short, and sometimes had the wrong sign.", "Doping only moves the Fermi level in the static crystal's bands, which is crude at 10²¹ per cm³. Phonon drag and polarons are left out, and whether the crystal can be so doped or so heated isn't calculated."], "caution": "Some of these results are doubtful; see the notes after them.", "structure": {"cell": {"a": 3.176, "c": 12.514}, "sites": [["Mo", "2b", 0, 0, 0.25], ["S", "4f", "1/3", "2/3", 0.1258]], "relaxed_in": "r²SCAN+rVV10", "starting_structure": "a calculated one from the Materials Project"}, "values": {"net_doping_per_cm3": [1e+18, 1e+19, 1e+20, 1e+21], "seebeck_coefficient_microvolt_per_K": {"300 K": [-588, -390, -198, -67], "600 K": [-680, -482, -287, -123], "900 K": [-738, -541, -345, -165]}, "seebeck_coefficient_with_scattering_by_density_of_states_microvolt_per_K": {"300 K": [-553, -356, -168, -19], "600 K": [-626, -428, -232, -58], "900 K": [-669, -475, -278, -96]}, "seebeck_coefficient_by_axis_microvolt_per_K": {"a": {"300 K": [-587, -389, -197, -59], "600 K": [-672, -474, -278, -110], "900 K": [-726, -528, -332, -151]}, "c": {"300 K": [null, null, null, null], "600 K": [-878, -679, -474, -228], "900 K": [-870, -674, -473, -253]}}, "conductivity_over_relaxation_time_1e18_per_ohm_m_s": {"300 K": [0.046, 0.46, 4.4, 38], "600 K": [0.041, 0.41, 4.0, 36], "900 K": [0.036, 0.36, 3.5, 32]}, "conductivity_over_relaxation_time_by_axis_1e18_per_ohm_m_s": {"a": {"300 K": [0.068, 0.68, 6.6, 53], "600 K": [0.059, 0.59, 5.7, 48], "900 K": [0.049, 0.49, 4.8, 41]}, "c": {"300 K": [null, null, null, null], "600 K": [0.005, 0.051, 0.56, 12], "900 K": [0.0096, 0.096, 1.0, 13]}}, "undoped_seebeck_coefficient_microvolt_per_K": {"900 K": -49}, "undoped_seebeck_coefficient_with_scattering_by_density_of_states_microvolt_per_K": {"900 K": 604}, "undoped_seebeck_coefficient_by_axis_microvolt_per_K": {"a": {"900 K": -188}, "c": {"900 K": 481}}, "undoped_conductivity_over_relaxation_time_1e18_per_ohm_m_s": {"900 K": 0.0015}, "undoped_conductivity_over_relaxation_time_by_axis_1e18_per_ohm_m_s": {"a": {"900 K": 0.0018}, "c": {"900 K": 0.00096}}, "undoped_carriers_of_each_sign_per_cm3": {"900 K": 2.1e+16}, "fermi_level_above_the_conduction_band_bottom_eV": {"300 K": [-0.11, -0.05, 0.01, 0.16], "600 K": [-0.29, -0.17, -0.04, 0.13], "900 K": [-0.48, -0.3, -0.12, 0.1]}, "conductivity_mass_in_electron_masses": {"300 K": [0.62, 0.62, 0.63, 0.74], "600 K": [0.69, 0.69, 0.7, 0.79], "900 K": [0.79, 0.79, 0.8, 0.88]}, "seebeck_mass_in_electron_masses": {"300 K": [2.1, 2.1, 2.0, 2.3], "600 K": [2.1, 2.1, 2.1, 2.3], "900 K": [2.2, 2.2, 2.3, 2.4]}, "highest_power_factor_over_relaxation_time_1e10_W_per_m_K2_s": {"300 K": 18, "600 K": 54, "900 K": 87}, "doping_at_that_power_factor_per_cm3": {"300 K": 2e+20, "600 K": 1e+21, "900 K": 1e+21}, "seebeck_coefficient_at_that_power_factor_microvolt_per_K": {"300 K": -152, "600 K": -125, "900 K": -165}, "gap_of_these_bands_eV": 1.42}, "ground_state": {"method": "r²SCAN+rVV10", "program": "dft", "energy_above_hull_meV_per_atom": 5, "magnetic_order": "none"}, "notes_on_the_results": {"notes": ["The bands are r²SCAN's, corrected by a fit to HSE06's own levels at 50 k-points. Near the edges the fit misses a point that is left out of it by about 4 meV, on average.", "The bands have a gap of 1.42 eV, against a gap of 1.04 eV in r²SCAN with spin–orbit coupling.", "The sums count the calculated bands' states within 1.2 eV of the band edges, with BoltzTraP2's limit on the Fermi function's argument (fd._FD_XMAX) set to 60. For the second set, our script finds the mean squared velocity at each energy in bins of 0.005 meV, on up to eight randomly shifted k-meshes.", "BoltzTraP2 interpolated the bands from 322 k-points that symmetry leaves distinct, and misses further points near the edges by about 1 meV. The crystal's lattice planes lie up to 12.5 Å apart, so each k-point near a band edge was put on a line of 12 across the zone, at right angles to those planes. As a check, the sums were repeated with lines of half as many, and with a Fourier series that is smoother from one line to the next, each time with other random shifts. That changes the given tables of Seebeck coefficients and conductivities by 5% or less, with a coefficient's size taken as at least 86 μV/K and at most 500. Any that it changes by over 5%, or doesn't give, is null, as is an axis's coefficient wherever its conductivity is. So is any mass or power factor that rests on one, or itself changes by over 10%, or whose best doping isn't settled. The values along an axis are null wherever it conducts under 2% as well as the best, since the fit's errors of a few meV can exceed the bands' own dispersion along it.", "The undoped values hang on the gap, and the coefficient above all on the assumption that electrons and holes have the same relaxation time. At 900 K the two sets disagree even in its sign, so the bands alone don't settle it. At 900 K they hold only for a perfect crystal, since a real one's defects can outnumber so few carriers. At 300 and 600 K so few carriers cross the gap that they aren't given.", "The values without an axis are for grains of all orientations side by side. It can conduct under 5% as well along c as it does at best, so the coefficient there is of little use, and a few carriers of the other sign can set it.", "The highest power factor is sought among the dopings of 10¹⁷ to 10²¹ per cm³ that give the coefficient the carriers' own sign, and leave the Fermi level within 0.5 eV of the gap. At 900 K it is still rising at one of those limits.", "The remaining notes are on the crystal's structure and ground state.", "The crystal lies 5 meV per atom above another structure of this formula, a measured one (COD 1531960) in space group P6_3/mmc too but with its atoms arranged differently.", "At its size, the gap in r²SCAN+rVV10 is typically 20 to 40% too narrow, by our tests, and can be under half the real one."]}, "run_times": {"this_property": ["r²SCAN single point, 2 runs (6 atoms): 3 s (98 k-points) and 3 s (432 k-points) on 4 vCPUs.", "r²SCAN single point with band energies, 3 runs (6 atoms, 98 k-points): from 3 s (bands at 6 k-points) to 5 s (bands at 10 k-points) on 4 vCPUs, summing to 12 s.", "r²SCAN+SOC single point with band energies, 4 runs (6 atoms, 98 k-points): from 8 s (bands at 4 k-points) to 14 s (bands at 38 k-points) on 4 vCPUs (AMD EPYC), summing to 44 s.", "r²SCAN+SOC single point with band energies, 2 runs (6 atoms, 98 k-points): 11 s (bands at 104 k-points) and 19 s (bands at 213 k-points) on 16 vCPUs.", "Gaussian-process model of a hybrid's correction to the bands, 3 runs: 1 to 2 s each on 4 vCPUs (AMD EPYC), summing to 5 s.", "HSE06+SOC single point with band energies, 2 runs (6 atoms, 98 k-points, light settings): 47 s (bands at 19 k-points) and 51 s (bands at 15 k-points) on 16 vCPUs (AMD EPYC).", "BoltzTraP2, band interpolation and Boltzmann transport, 3 runs (6 atoms, 6 bands): from 15 s (208 irreducible k-points) to 18 s (322 irreducible k-points) on 4 vCPUs (AMD EPYC), summing to 49 s.", "Together these used 42 vCPU-minutes."]}}